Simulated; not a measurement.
{"formula": "Ca2Cu2In", "space_group": "Cmmm", "property": "orbital make-up of the electronic states", "method": {"name": "r²SCAN, with Löwdin's projections of the states", "program": "our DFT code", "known_error": "In our tests on 61 crystals, our DFT code and VASP agreed within 0.05 eV on a centre and 1 point on a share nine times in ten, but another choice of orbitals often changes a share by 10 to 60% of itself, and typically moves a centre by 0.1 eV, or by 0.3 for an early metal's d and 0.7 for a metal's p."}, "notes": ["Our DFT code projects the states on free atoms' orbitals, made orthogonal by Löwdin's method, and our own script averages over energy, so counts and shares are approximate.", "A shell's centre is the mean energy of the middle 80% of its filled states, over all its element's atoms, and its marks are the means around their 10% and 90% points. Its count includes its share of the bonds, so a formally empty shell has one too.", "Energies are from the Fermi level, and states are counted down to −12 eV, or −17 for In 5s and In 5p. A shell may have gaps between its marks, so its centre is a mean and needn't be a level. Weight in a distant band can pull a mark far out, and the centre too.", "Densities of states are of both spins, and are converged to about 5%, except beside narrow peaks and in dips. Those at the Fermi level are averaged over about 0.1 eV, so beside a steep edge they take in its tail.", "The rest of the states lies in shells that aren't named, such as most elements' outer s, or in no orbital, as between the atoms. Most metals' empty p shells aren't projected on, so their neighbours' counts and shares take in part of that weight.", "The empty d shell of Ca is projected on for the shares, and not for the counts.", "The d shell of Ca is wide enough to take in part of the neighbours' states, so its weight at the Fermi level can be too high.", "These states are calculated without spin–orbit coupling, which would split In 5p."], "caution": "The crystal's structure or ground state is in some doubt; see the notes after the results.", "values": {"filled_shells": {"Cu 3d": {"electrons_per_atom": 9.8, "centre_eV": -2.99, "lower_mark_eV": -3.6, "upper_mark_eV": -2.3}, "In 5s": {"electrons_per_atom": 1.6, "centre_eV": -5.26, "lower_mark_eV": -6.8, "upper_mark_eV": -2.0}, "In 5p": {"electrons_per_atom": 2.9, "centre_eV": -1.6, "lower_mark_eV": -4.2, "upper_mark_eV": -0.2}}, "states_at_the_fermi_level_per_eV_per_atom": 0.56, "mean_states_per_eV_per_atom_in_ranges_from_the_fermi_level": {"−1.5 to 0 eV": 0.46, "−0.3 to 0 eV": 0.56, "0 to 0.3 eV": 0.5, "0 to 1.5 eV": 0.51}, "shares_at_the_fermi_level_percent": {"Ca 3d": 33, "In 5p": 32, "Cu 3d": 5, "In 5s": 2, "the rest": 28}, "states_at_the_fermi_level_per_eV_per_atom_of_its_element": {"Ca 3d": 0.46, "Cu 3d": 0.071, "In 5s": 0.042, "In 5p": 0.9}}, "structure": {"cell": {"a": 4.052, "b": 14.249, "c": 3.902}, "sites": [["Ca", "4i", 0, 0.1318, 0], ["Cu", "4j", 0, 0.2989, 0.5], ["In", "2c", 0.5, 0, 0.5]], "relaxed_in": "r²SCAN", "starting_structure": "a calculated one from the Alexandria database"}, "ground_state": {"method": "r²SCAN", "program": "our DFT code", "energy_above_hull_meV_per_atom": 45, "magnetic_order": "none"}, "notes_on_the_results": {"notes": ["Within 1.5 eV of the Fermi level the density of states, per eV and atom and averaged over about 0.1 eV, is highest (0.77) at +1.45 eV. Within 1.5 eV of the Fermi level it is lowest (0.38) at −0.70 eV.", "The remaining notes are on the crystal's structure and ground state.", "Another structure of this formula, one built by analogy with a form of Ca₂Cu₂Ga, in space group Immm, lies 22 meV per atom below the crystal."]}, "run_times": {"this_property": ["Our DFT code, r²SCAN single point with density of states, 2 runs (5 atoms, 9×9×9 k-mesh, 17×17×17 k-mesh for the density of states): 16 to 30 s each on 16 vCPUs.", "Of these, the runs added for the analysis of the shells (methods run: r²SCAN) used 4.3 vCPU-minutes.", "Of these, the runs added for the analysis of the Fermi level (methods run: r²SCAN) used 8.0 vCPU-minutes.", "A calculation may also rest on runs that weren't added for it."]}}